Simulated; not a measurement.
{"formula": "NbS2", "space_group": "R-3m", "property": "surface energy and work function", "of": {"face": "(0 0 0 1)", "termination": "S, with Nb at 1.53 Å beneath it as cut"}, "method": {"name": "r²SCAN+rVV10 on a slab", "program": "dft", "known_error": "In our r²SCAN tests, work functions were 0.2 eV too low on average and up to 0.7 (37 faces of 16 crystals), and five elements' mean surface energies within 21% of measurement; compounds' are untested."}, "notes": ["The surface stress is rough: in our test on one face of a metal, it went from 0.8 to 1.9 N/m with the mesh and the thickness.", "Layers, chains or molecules can stay where the learned potential left them, with forces under the limit, so the outer atoms' moves are unsure.", "The cut breaks no bond between nearest neighbours.", "The slab is bare and stoichiometric. A learned potential (PET-OMat) chose its cut and starting positions, from which r²SCAN+rVV10 relaxed it. A reconstruction may have been missed, and no other thickness was tried."], "caution": "The crystal's structure or ground state is in some doubt; see the notes after the results.", "values": {"surface_energy_J_per_m2": 0.19, "cleavage_energy_meV_per_A2": 23.7, "work_function_eV": 5.48, "tensile_surface_stress_averaged_over_directions_N_per_m": -0.2, "outer_atoms_move_out_from_slab_middle_A": {"S": 0.0}}, "structure": {"cell": {"a": 3.373, "c": 18.238}, "sites": [["Nb", "3a", 0, 0, 0], ["S", "6c", 0, 0, 0.2495]], "relaxed_in": "r²SCAN+rVV10", "starting_structure": "a calculated one from the Materials Project", "slab": {"atoms": 9, "thickness_A": 18.2, "surface_cell": {"a": 3.37, "b": 3.37, "gamma": 120.0}}}, "ground_state": {"method": "r²SCAN+rVV10", "program": "dft", "energy_above_hull_meV_per_atom": 50, "magnetic_order": "none"}, "notes_on_the_results": {"notes": ["The remaining notes are on the crystal's structure and ground state.", "The crystal lies 50 meV per atom above another structure of this formula, one from the Materials Project in space group P6_3/mmc."]}, "run_times": {"this_property": ["The learned potential PET-OMat, first guess at the structure, which DFT may not use (3 atoms): 8 s on 4 vCPUs (AMD EPYC).", "The learned potential PET-OMat, screening and relaxations of candidate slabs, 3 runs (at most 112 atoms): from 34 s (1 face) to 65 s (12 faces) on 16 vCPUs, summing to 2.4 min.", "r²SCAN+rVV10 relaxation in a fixed cell, 3 runs (cell with vacuum): from 5 s (9 atoms, 121 k-points, 3 steps) to 40 s (30 atoms, 44 k-points, 8 steps) on 16 vCPUs (AMD EPYC), summing to 77 s.", "r²SCAN+rVV10 single point, 2 runs: 12 s (9 atoms, 289 k-points, cell with vacuum) and 19 s (3 atoms, 3,179 k-points) on 4 vCPUs (AMD EPYC).", "r²SCAN+rVV10 single point, 4 runs: from 17 s (3 atoms, 3,570 k-points) to 29 s (30 atoms, 85 k-points, cell with vacuum) on 16 vCPUs (AMD EPYC), summing to 87 s.", "Together these used 84 vCPU-minutes.", "These runs were for 3 cuts of its faces together."]}}